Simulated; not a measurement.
{"material": "amorphous As₁₆Te₈₄", "family": "chalcogenide glasses", "design": {"Ge": 0, "As": 16, "Sb": 0, "Si": 0, "Ga": 0, "chalcogens": {"Te": 100}}, "nominal_atomic_percent": {"As": 16, "Te": 84.0}, "method": "A learned potential (a NEP fitted to r²SCAN-D3) cooled 16 melts of about 400 atoms from 1400 K at 0.5 K/ps in LAMMPS. The melts were cooled under 0.1 GPa, which was then released. The densities and neighbours are the potential's, at 300 K, over the 16 that stayed amorphous. The mean coordination counts an atom's neighbours, which lie within 1.18 times the sum of the covalent radii. The neighbours are counted in the same way. The rest are means over small cells, which the potential quenched faster. r²SCAN-D3 in the DFT code relaxed the atoms without spin, in a cell whose volume the potential had set, and HSE06 was run on the result. A gap lies between a cell's highest filled and lowest empty levels at Γ. The gap without tail states leaves about four orbitals per hundred atoms out of each band. The formation energy is from the elements' crystals, with no correction. The quench is many orders of magnitude faster than any real melt's, and the glass has no hydrogen or pores, so a deposited film may be denser or lighter. This composition may crystallise or unmix when it is really melted. In tests r²SCAN-D3 lowered the potential's resting cells by 20 to 75 meV/atom, so the potential's structures are approximate.", "check_against_measurements": {"summary": "This method's density was compared with 44 bulk chalcogenide glasses. It was 5% low on average and 12% low at worst, and a change between any two was off by 4.4% (root mean square). Between like glasses of one series it did no better than keeping the volume of an atom constant. The error follows the composition, for a reason that is unchecked. Ge–As–Se glasses with at most 25% Ge and at least 60% Se were 6 to 10% too light and GeS₂ 12%, while selenides with 33 to 40% Ge were within 2%, glasses with Ga within about 3%, and tellurides 0 to 5% too light. The number density is the same quantity over the known mean mass, so it has the same errors. No deposited film was compared, and nor was any gap, formation energy or coordination number.", "properties": {"density": {"bar": "met", "least_change_taken_as_resolved": "13%"}, "number density": {"bar": "met", "least_change_taken_as_resolved": "13%"}}}, "density_g_per_cm3": {"mean": 5.723, "standard_error": 0.006}, "atoms_per_nm3": {"mean": 28.923, "standard_error": 0.028}, "mean_coordination": {"mean": 2.575, "standard_error": 0.01}, "formation_energy_ev_per_atom": {"mean": 0.115, "standard_error": 0.003}, "r2scan_gap_ev": {"mean": 0.392, "standard_error": 0.054}, "r2scan_gap_without_tail_states_ev": {"mean": 0.832, "standard_error": 0.037}, "hse06_gap_ev": {"mean": 0.568, "standard_error": 0.073}, "hse06_gap_without_tail_states_ev": {"mean": 1.108, "standard_error": 0.05}, "each_glass_density_g_per_cm3": [5.741, 5.692, 5.722, 5.698, 5.722, 5.775, 5.696, 5.732, 5.7, 5.7, 5.728, 5.741, 5.741, 5.722, 5.734, 5.732], "neighbours": {"As": {"As": {"number": 0.541, "distance_angstrom": 2.521}, "Te": {"number": 2.523, "distance_angstrom": 2.689}}, "Te": {"As": {"number": 0.481, "distance_angstrom": 2.689}, "Te": {"number": 2.001, "distance_angstrom": 2.936}}}, "small_cells": {"asked": 6, "relaxed": 6, "with_hse06": 6, "whose_relaxation_ended_early": 0, "with_crystalline_order": 0}, "run_times": ["a learned potential's quench at 0.5 K/ps in LAMMPS, 4 melts to a run, 4 runs (400 atoms): 4,820 to 6,096 s each on 4 vCPUs (AMD EPYC).", "a learned potential's quench of 6 small cells in LAMMPS (77 atoms): 181 s on 4 vCPUs (AMD EPYC).", "r²SCAN-D3 relaxation, 6 runs (77 to 83 atoms): 286 to 780 s each on 16 vCPUs (Intel Xeon).", "r²SCAN-D3 single point, 6 runs (77 to 83 atoms): 12 to 41 s each on 16 vCPUs (Intel Xeon).", "HSE06 single point, 6 runs (77 to 83 atoms): 37 to 104 s each on 16 vCPUs (Intel Xeon)."]}